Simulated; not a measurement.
{"formula": "Sr2SnS3F2", "space_group": "Pnma", "property": "relaxed structure and ground state", "method": {"name": "PBE+D3", "program": "dft", "in_general": "The crystal is relaxed with density functional theory in a plane-wave PAW code, using PBE+D3, with spin. That is PBE, a GGA functional, with the D3(BJ) correction for dispersion forces. DFT starts from a learned potential's guess (PET-MAD or PET-OMat) where that lies near the starting structure, and from the starting structure too where the guess goes far. A few collinear magnetic orders are tried wherever a moment survives, and the relaxation keeps the starting symmetry unless such an order lowers it. All this is at 0 K, for perfectly ordered crystals, without zero-point energy, spin–orbit coupling or a Hubbard U."}, "values": {"volume_Å3_per_atom": 20.71, "density_g_per_cm3": 4.29, "formation_energy_eV_per_atom": -2.263, "band_gap_eV": 2.03, "least_direct_gap_eV": 2.03, "magnetic_order": "none"}, "structure": {"cell": {"a": 5.922, "b": 18.948, "c": 5.906}, "sites": [["Sr", "8d", 0.2466, 0.0743, -0.003], ["Sn", "4c", 0.3464, 0.25, 0.5705], ["S", "4c", 0.259, 0.25, -0.0167], ["S", "8d", 0.2574, 0.6324, -0.0128], ["F", "8d", 0.0009, 0.4996, 0.2525]], "relaxed_in": "PBE+D3", "starting_structure": "a measured one from the Crystallography Open Database", "before_relaxation": {"space_group": "Pnma", "cell": {"a": 5.936, "b": 18.842, "c": 5.949}, "sites": [["Sr", "8d", 0.247, 0.0736, 0.002], ["Sn", "4c", 0.335, 0.25, 0.553], ["S", "4c", 0.245, 0.25, 0.001], ["S", "8d", 0.246, 0.6338, 0.006], ["F", "8d", 0.027, 0.503, 0.232]]}}, "measured": ["Measured at an unlisted temperature: a = 5.936 Å, b = 18.842 Å and c = 5.949 Å (Inorganic Chemistry 45, 917, 2006; COD 4343867). The relaxed volume is 0.4% smaller. In the measured cell, the relaxed fractional coordinates put every atom within 0.21 Å of its measured place."], "notes_on_the_results": {"notes": ["Relaxed Sr₂SnS₃F₂: space group Pnma, 32 atoms in the primitive cell, 20.71 Å³ per atom, 4.29 g/cm³", "Neighbours: Sr has 4 F (2 at 2.51, 1 at 2.52 and 1 at 2.53 Å) and 5 S at 3.10 to 3.33 Å [1 more S at 3.92 Å]. Sn has 4 S (2 at 2.36, 1 at 2.46 and 1 at 2.49 Å) [SnS₄, with angles of 99, 103, 109 and 141°]. S1 has 2 Sn at 2.46 and 2.49 Å (95° apart) and 2 Sr at 3.33 Å. S2 has 1 Sn at 2.36 Å and 4 Sr at 3.10 to 3.21 Å. F has 4 Sr (2 at 2.51, 1 at 2.52 and 1 at 2.53 Å). The shortest Sn–Sn distance is 3.64 Å.", "DFT ends in this structure both from the starting structure and from a learned potential's guess.", "Formation energy: −2.263 eV per atom, from fcc Sr (space group Fm-3m), white Sn (space group I4_1/amd; PBE+D3 puts this form 49 meV per atom lower than grey Sn), orthorhombic S₈ (space group Fddd) and F₂ molecules.", "Magnetism: no moments survive from a start with parallel spins.", "Band gap (PBE+D3): 2.03 eV, direct, at Γ."]}, "run_times": {"this_calculation": ["The learned potential PET-MAD, first guess at the structure, which DFT may not use (32 atoms): 13 s on 4 vCPUs (Intel Xeon).", "PBE+D3 single point, 2 runs (32 atoms, 16 k-points, spin-polarised): 24 to 25 s each on 4 vCPUs (AMD EPYC).", "PBE+D3 single point (32 atoms, 80 k-points): 27 s on 16 vCPUs (Intel Xeon).", "PBE+D3 relaxation (32 atoms, 16 k-points, 6 steps): 8 s on 16 vCPUs (AMD EPYC).", "PBE+D3 relaxation (32 atoms, 12 k-points, 5 steps): 18 s on 4 vCPUs (AMD EPYC).", "PBE+D3 single point with band energies (32 atoms, 16 k-points, bands at 48 k-points): 18 s on 16 vCPUs (AMD EPYC).", "PBE+D3 single point with band energies (32 atoms, 16 k-points, bands at 4 k-points): 15 s on 4 vCPUs (AMD EPYC).", "s-dftd3, D3 dispersion energies at several volumes (32 atoms): 1 s on 4 vCPUs (AMD EPYC).", "Together these used 21 vCPU-minutes."]}}